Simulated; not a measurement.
{"step": "H2* → 2 H*", "covered_by": "Si*, 15 in the cell, or 13.0 a nm²", "face": "NiSi₂(111)", "about": "Part of a network of reactions for the thermal atomic layer deposition of NiSi2 on itself. The slab was cut from the crystal at rev-vdW-DF2's lattice (a = 5.437 Å), and is 10.9 Å thick, with its lowest 50% of atoms held and Si outermost. In rev-vdW-DF2 it had the lowest surface energy of 18 endings of 9 low-index faces that aren't polar, each in its smallest cell, at chemical potentials midway between those of the film's equilibria with its two neighbouring solids. In rev-vdW-DF2's tests of this slab with Cl, CO and an adatom, a finer k-mesh than the energies' moved an energy of adsorption by up to 0.02 eV (2.5%), a wider cell (where the site was the same) by 0.009 eV (1.1%), and more held layers by 0.01 eV (1.2%), where the percentages are of those energies' mean size.", "method": "Plane-wave PAW DFT in our DFT code. rev-vdW-DF2 made the structures and vibrations, from starts that learned potentials proposed, and r²SCAN+rVV10, optB88-vdW and RPBE are single points on those structures. optB88-vdW is close kin to rev-vdW-DF2, so their agreement shows little. RPBE has no dispersion, so it binds large fragments too weakly, to the slab and to each other. A star marks what is adsorbed. Energies are electronic, with no zero-point energy unless they say so. PET-MAD ran with D3 dispersion. The slab is Ni36Si72, with its lowest 54 atoms held, in a cell of 1.15 nm² by 27.5 Å, with a dipole correction. Its k-mesh is 2×2 shifted for structures and 3×3 shifted for energies, which are extrapolated from a Gaussian smearing of 0.2 eV. Each energy had a search for lower electronic states. rev-vdW-DF2's also tested for a magnet, and the other methods have spin only where it found one. In a bond or a structure the slab's atoms are marked (s) and the layer's (l), and z is from the slab's highest atom under the layer alone. Atoms count as bonded within 1.22 times the sum of their covalent radii plus 0.1 Å, and hollows of different stacking aren't told apart. Wavenumbers are with the slab held still, so by the reduced mass the stretch of a bond to one of its atoms is too low, by up to about half where that atom is much the lighter. The layer is held still too, so the stretch of a heavy atom's bond to one of its light atoms can be several times too low. The layer serves as the surface. Its atoms stay near their places in the lowest arrangement found in which all touch the slab, and none of the slab's moves by over about 1.8 Å. Each energy is taken against that layer alone. Whatever the equation names is added to the whole layer. Whether such a layer would form, or last at a process's temperature, isn't tested here. Each reactant and product is at its lowest found, in a cell of its own with the whole layer. But H2* was sought by landing the free molecule, so a lower form may lie behind a barrier. A path may pass through such a form, and the values still count from the given one.", "the_layer_alone_in_rev-vdW-DF2": {"copies_by_their_bonds": {"Si to 1 Si": 7, "Si to 1 Ni and 3 Si": 5, "Si to 1 Ni and 2 Si": 3}, "contacts_of_bonding_length_between_copies": {"Si–Si": 20}}, "search": "The learned potential PET-MAD began 18 scans and 40 guesses with the bonds half made, and refined the lowest. DFT tried 2 of its lowest paths, and a lower one may exist. Moves between sites are taken to be faster than the step.", "known_errors": ["Against 15 barriers of small molecules on Ru, Rh, Ir and NiAl, derived from measurements (three are those of functionals that match molecular beams, one of them RPBE), the mean absolute error was 0.41 eV (46% of the mean size) in rev-vdW-DF2, 0.50 (55%) in r²SCAN+rVV10, 0.35 (39%) in optB88-vdW and 0.16 (18%) in RPBE. On average rev-vdW-DF2 put the 7 from the gas 0.56 eV (77%) too low, the 5 splittings on the surface 0.29 eV (31%) too low and the 3 recombinations 0.28 eV (22%) too high. In rev-vdW-DF2, 29 differences between them of over 0.2 eV (0.87 on average) were 58% off, and 86% had the right sign. So rev-vdW-DF2 missed our pass mark (0.2 eV and 25%, with differences under 50% off and 85% right in sign). RPBE met it. Trends between faces are barely tested. No measured case had a halogen, a precursor or a large ligand, or was on Mo or a silicide.", "That check is of clean faces. Among spectators only two values were checked, water's binding among O on Ru and CO's barrier to burning among O on Rh (with 0.44 of a layer, against the measured 0.5), and the mean absolute error was 0.18 eV (20% of the mean size) in rev-vdW-DF2, 0.33 (37%) in r²SCAN+rVV10, 0.18 (21%) in optB88-vdW and 0.27 (30%) in RPBE. These are too few for a pass.", "A lower arrangement may exist. A fragment that is no step's reactant has seldom had such a start.", "Of 161 random states and tops on covered faces, a search twice as long from another seed found one lower by over 0.1 eV for 29 (18%), by 1.12 eV at most, and only a higher one for 25. It found one for 1 of the 2 that had none.", "In 14 random cases with no spin in the narrower cells, VASP's r²SCAN+rVV10 gave the saddles' heights over their two ends within 0.008 eV of this program's on average (1.0% of their mean size), and 0.04 eV at worst."], "outcome": "The top is a saddle that was converged on DFT's forces, with a negative curvature along its mode. DFT relaxations from its two sides gave the structures before and after it. Those could stop at 0.05 eV/Å, so either may be a shelf and no true minimum.", "top_above_the_reactants_eV": {"covered": {"rev-vdW-DF2": 0.59, "r²SCAN+rVV10": 0.6, "optB88-vdW": 0.56, "RPBE": 0.75, "range": "0.19 eV, 30% of their mean size (0.04 eV without RPBE)"}, "clean": {"rev-vdW-DF2": 0.8, "r²SCAN+rVV10": 0.79, "optB88-vdW": 0.83, "RPBE": 0.91}}, "top_above_the_free_molecule_eV": {"covered": {"rev-vdW-DF2": 0.51, "r²SCAN+rVV10": 0.54, "optB88-vdW": 0.47, "RPBE": 0.77, "range": "0.30 eV, 52% of their mean size (0.07 eV without RPBE)", "signs": "agree"}, "clean": {"rev-vdW-DF2": 0.75, "r²SCAN+rVV10": 0.74, "optB88-vdW": 0.76, "RPBE": 0.92}}, "top_above_the_products_eV": {"covered": {"rev-vdW-DF2": 1.14, "r²SCAN+rVV10": 1.27, "optB88-vdW": 1.17, "RPBE": 1.3, "range": "0.16 eV, 13% of their mean size (0.13 eV without RPBE)"}, "clean": {"rev-vdW-DF2": 1.32, "r²SCAN+rVV10": 1.58, "optB88-vdW": 1.36, "RPBE": 1.36}}, "reaction_energy_eV": {"covered": {"rev-vdW-DF2": -0.55, "r²SCAN+rVV10": -0.67, "optB88-vdW": -0.61, "RPBE": -0.54, "range": "0.13 eV, 22% of their mean size (0.12 eV without RPBE)", "signs": "agree"}, "clean": {"rev-vdW-DF2": -0.52, "r²SCAN+rVV10": -0.79, "optB88-vdW": -0.54, "RPBE": -0.45}}, "rise_of_the_top_from_the_clean_face_eV": {"rev-vdW-DF2": -0.24, "r²SCAN+rVV10": -0.21, "optB88-vdW": -0.29, "RPBE": -0.15, "range": "0.14 eV, 63% of their mean size (0.08 eV without RPBE)", "signs": "agree"}, "rates": {"about": "By transition-state theory, at kT/h over the highest in free energy of the top and the two sides, with no tunnelling, diffusion or count of equivalent paths. Where two fragments meet, a constant is per site, and is to be multiplied by both coverages. The adsorbate's atoms vibrate harmonically on a rigid slab, with imaginary modes and those under 50 cm⁻¹ raised to that, which understates the entropy of what is loosely bound. They leave out the layer's own vibrations and the entropy of its arrangements.", "°C": [200, 300, 400], "forward": {"rev-vdW-DF2_zero_point_change_to_the_top_eV": 0.0, "rev-vdW-DF2_prefactor_over_the_top_at_300_°C_per_s": "3.3e+10", "log10_rate_constant_per_s": {"rev-vdW-DF2": [4.3, 5.3, 6.0], "r²SCAN+rVV10": [4.3, 5.2, 5.9], "optB88-vdW": [4.6, 5.5, 6.2], "RPBE": [2.6, 3.9, 4.7], "range": [2.0, 1.6, 1.5], "range_without_RPBE": [0.3, 0.3, 0.3]}}, "backward": {"rev-vdW-DF2_zero_point_change_to_the_top_eV": -0.07, "rev-vdW-DF2_prefactor_over_the_top_at_300_°C_per_s": "7.9e+12", "log10_rate_constant_per_s": {"rev-vdW-DF2": [1.5, 3.5, 4.9], "r²SCAN+rVV10": [0.1, 2.4, 4.0], "optB88-vdW": [1.1, 3.2, 4.7], "RPBE": [-0.2, 2.1, 3.7], "range": [1.7, 1.4, 1.2], "range_without_RPBE": [1.4, 1.1, 0.9]}}, "from_the_gas": {"about": "Of an ideal gas that is trapped at every collision, and then either leaves or takes this step, on 15 sites a nm².", "collisions_per_site_and_s_at_10_Pa": [57000.0, 52000.0, 48000.0], "log10_chance_per_collision": {"rev-vdW-DF2": [-7.4, -6.4, -5.7], "r²SCAN+rVV10": [-7.6, -6.6, -5.8], "optB88-vdW": [-6.9, -6.0, -5.3], "RPBE": [-10.1, -8.6, -7.6], "range": [3.2, 2.6, 2.3], "range_without_RPBE": [0.7, 0.6, 0.5]}}}, "in_rev-vdW-DF2": {"apart": {"H2*": "no bond to the slab", "H*": "H to 1 Si"}, "along_the_path": {"before": {"eV_against_the_top_on_the_structures_mesh": -0.6, "parting_H1–H2_Å": 0.75, "bonded": "no bond to the slab"}, "top": {"eV_against_the_top_on_the_structures_mesh": 0.0, "parting_H1–H2_Å": 0.88, "bonded": "H to 1 Si"}, "after": {"eV_against_the_top_on_the_structures_mesh": -1.02, "parting_H1–H2_Å": 2.41, "bonded": "H to 1 Si (×2)"}}, "at_the_top": {"bonds_to_the_slab_Å": {"H2–Si(s)": [1.88]}, "own_bonds_Å": {"H1–H2": 0.88}, "bader_charge_e": -0.18, "bader_charges_e": {"H1": 0.01, "H2": -0.19}, "work_function_eV": {"the_layer_alone": 4.69, "with_it": 4.64}, "wavenumbers_cm-1": "278i 367 662 788 972 2165", "structure_Å": "H1 0.00 0.00 2.47; H2 -0.34 -0.78 2.25; Si(s) -1.24 -1.35 0.70"}}, "notes": ["The two faces' tops are bound in unlike ways, so their difference includes a change of path."], "notes_on_the_results": {"doubts": ["The top moves an atom of the slab or the layer by 0.83 Å, so it doesn't simply lie on the face as that was cut."]}, "run_times": ["a search for a fragment's layers with the learned potential PET-MAD (129 atoms): 3,088 s on 16 vCPUs (AMD EPYC).", "anneals by molecular dynamics, and relaxations with a learned potential, and not DFT (123 atoms): 116 s on one shared H100.", "relaxations with a learned potential, and not DFT (123 atoms): 1 s on one shared H100.", "rev-vdW-DF2 relaxation of a slab in our DFT code, 5 runs (123 atoms): 83 to 253 s each on 16 vCPUs (AMD EPYC, Intel Xeon).", "rev-vdW-DF2 single point on a slab in our DFT code, with a search for lower electronic states, 3 runs (123 to 125 atoms): 102 to 545 s each on 16 vCPUs (AMD EPYC, Intel Xeon).", "a search for a fragment's poses with the learned potential PET-MAD (125 atoms): 172 s on 16 vCPUs (AMD EPYC).", "a search for a step's saddles with the learned potential PET-MAD (125 atoms): 1,764 s on 16 vCPUs (AMD EPYC).", "rev-vdW-DF2 search for a saddle and its ends in our DFT code, with the learned potential PET-MAD choosing the steps (125 atoms): 639 s on 16 vCPUs (AMD EPYC).", "r²SCAN+rVV10 single point on a slab in our DFT code, with a search for lower electronic states, 2 runs (123 to 125 atoms): 263 to 359 s each on 16 vCPUs (AMD EPYC, Intel Xeon).", "optB88-vdW single point on a slab in our DFT code, with a search for lower electronic states, 2 runs (123 to 125 atoms): 70 to 75 s each on 16 vCPUs (AMD EPYC).", "RPBE single point on a slab in our DFT code, with a search for lower electronic states, 2 runs (123 to 125 atoms): 46 to 79 s each on 16 vCPUs (AMD EPYC).", "rev-vdW-DF2 force constants of an adsorbate by finite differences in our DFT code (125 atoms): 387 s on 16 vCPUs (Intel Xeon)."]}